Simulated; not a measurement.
{"formula": "Sb", "space_group": "R-3m", "property": "dilute substitutional solute", "of": {"solute": "P"}, "method": {"name": "r²SCAN+rVV10 supercell, relaxed in a fixed cell and corrected for its strain", "program": "dft", "known_error": "In pure non-magnetic metals, plain r²SCAN missed 22 measured heats of solution by 0.13 eV on average and up to 0.5, 32 changes of volume by 0.6 Å³ and up to 3.8, with transition metals' the worst, and 18 bindings with a vacancy by 0.07 eV and up to 0.2, and all three heats at saturation were 0.3 to 0.7 eV too high."}, "notes": ["One atom of P took the place of one of Sb in a supercell of 50 atoms that repeats every 11.3 Å, and the atoms were relaxed in the fixed cell.", "No site between the atoms was calculated. Each relaxation kept its starting symmetry, so a lower form with less would have been missed. Zero-point motion and the entropy of vibrations are left out.", "The values leave out spin–orbit coupling."], "structure": {"cell": {"a": 4.327, "c": 11.343}, "sites": [["Sb", "6c", 0, 0, 0.2332]], "relaxed_in": "r²SCAN+rVV10", "starting_structure": "a measured one from the Crystallography Open Database"}, "values": {"replaces": "Sb", "heat_of_solution_from_its_element_eV": 0.45, "heat_of_solution_at_saturation_eV": 0.45, "change_of_volume_Å3_per_solute_atom": -12.2}, "ground_state": {"method": "r²SCAN+rVV10", "program": "dft", "energy_above_hull_meV_per_atom": 0, "magnetic_order": "none"}, "notes_on_the_results": {"notes": ["Its heat of solution is 0.45 eV, counted from black P (space group Cmce; measured enthalpies start from red P or else from white P, which lies higher). None of the compounds of P that were calculated would form first, so the heat at saturation is the same. The higher that is, the less dissolves.", "Relaxing moves the nearest atoms: 6 Sb by 0.02 to 0.17 Å inwards. By the cell's stress and the host's bulk modulus, each atom of P would shrink the crystal by 12.2 Å³, or 40% of a mean atom's volume. For the fixed cell's strain, 0.01 eV has been taken off its energy there. No moment was put on the solute."]}, "run_times": {"this_property": ["Choice of a supercell: 4 s on 16 vCPUs (Intel Xeon).", "r²SCAN+rVV10 single point, 3 runs (2 atoms, 3,125 k-points): 6 to 8 s each on 4 vCPUs (Intel Xeon), summing to 21 s.", "r²SCAN+rVV10 single point (50 atoms, 5×5×5 k-mesh): 65 s on 16 vCPUs (AMD EPYC).", "r²SCAN+rVV10 relaxation in a fixed cell, 2 runs (50 atoms, 3×3×3 k-mesh): 54 s (6 steps) and 55 s (5 steps) on 16 vCPUs (AMD EPYC).", "Together these used 49 vCPU-minutes.", "Its runs, timed or not, include those on the perfect crystal, but not any shared ones behind its elements' energies and its competing phases."]}}